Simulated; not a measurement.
{"material": "Mo(110) on In₂O₃(01−12) (corundum structure)", "family": "metal films on oxides and halides", "design": {"metal": "Mo(110)", "substrate": "rh-In2O3(01-12)"}, "interface": "Mo(110) on In₂O₃(01−12) (corundum structure)", "metal_structure": "bcc", "model": "A clean film on a clean face, at 0 K. It is strained to a common cell with at least six of its atoms to a layer, and never to a smaller one or a multiple of that, even where the two lattices match, so it usually meets the face at many different sites. The work of adhesion is the work to part them, or twice the metal's surface energy if that is less. The contact angle follows from it by the Young–Dupré equation.", "method": "r²SCAN+rVV10 with PAW at 450 eV, in the DFT code. The learned potential PET-MAD searched for the face's reconstruction and the film's placing, and DFT relaxed the lowest that it found, with the ceramic's lower half held and the film's outer layers rigid. There is no dipole correction. Each material's crystal and surface energy, and an insulator's band edges, were calculated once beforehand, and aren't among this design's timed runs.", "check_against_measurements": {"summary": "The work of adhesion was compared with published wetting, mostly read at second hand (Harding 1970, Ogino 1973, Li 1992, Gladkikh 2015, and others). Nearly all is of liquid drops, whose works were divided by 0.78, the median ratio of the liquids' measured tensions to the calculated surface energies. On 46 pairs, changes were 0.73 J/m² off, against 0.84 for predicting none, but changes of substrate alone were no better than predicting none, and Fe, Co and Ni on silica came out about 1 J/m² too low. So the least change is supported only for a change of metal. A single contact angle, fitted to all pairs, does better, at 0.60. Pairs that reacted in the laboratory were left out, though some are allowed here, such as Ti on MgO. The angle was not scored, and the height and the barrier are unchecked. Three pairs that were found later, on Y₂O₃ and BaTiO₃, were missed by 0.4 to 0.6 J/m², and leave those figures nearly as they are. Only 16 of the listed crystals were compared, so the rest are unchecked, as are films of Sb, Bi and compounds.", "properties": {"work of adhesion": {"bar": "missed, with an error in a change of 0.73 J/m² where at most 0.45 was allowed, and 73% of signs right where 80% were needed", "least_change_taken_as_resolved": "0.8 J/m²"}}, "failed": {"a work of adhesion's change between two substrates": "an error in a change of 0.68 J/m², against a bar of 0.45 and 0.60 for predicting no change"}}, "warnings": ["A barrier below about 1 eV may be no barrier at all, since r²SCAN's Fermi level stops near its own conduction edge, which lies up to 0.8 eV below HSE06's."], "caution": "Some of these results are doubtful; see the notes after them.", "work_of_adhesion_J_per_m2": 2.92, "work_to_part_J_per_m2": 2.92, "work_to_part_before_sides_relax_J_per_m2": 5.87, "work_to_part_by_PET_MAD_J_per_m2": 2.28, "given_back_as_sides_relax_J_per_m2": {"film": 0.19, "ceramic": 2.76}, "contact_angle_degrees": 98, "metal_surface_energy_J_per_m2": 3.37, "ceramic_surface_energy_mean_of_both_faces_J_per_m2": 1.52, "first_layer_above_highest_ceramic_atom_angstrom": 1.25, "first_layer_to_nearest_ceramic_atom": {"Mo–O": {"least_angstrom": 2.05, "mean_angstrom": 2.11, "film_atoms": 9, "film_atoms_near_the_least": 9, "near_means_within_angstrom": 0.35}, "Mo–In": {"least_angstrom": 2.69, "mean_angstrom": 2.92, "film_atoms": 9, "film_atoms_near_the_least": 6, "near_means_within_angstrom": 0.35}}, "in_the_top_angstrom_of_a_cell_of_the_bare_face": "2 O and 2 In", "area_angstrom2": 63.5, "film_principal_strains": [0.0446, -0.0329], "angle_as_laid_between_film_shortest_in_plane_bond_and_face_shortest_repeat_degrees": 46.4, "k_mesh": [3, 3, 1], "electron_barrier_with_HSE06_edges_eV": -0.88, "ceramic_HSE06_gap_on_its_mesh_eV": 2.8, "barrier_range_over_the_middle_atoms_eV": 0.69, "barrier_definition": "The bulk's HSE06 conduction edge, lined up on the electrostatic potential at the slab's middle atoms, less the slab's r²SCAN+rVV10 Fermi level. The range is the span of those atoms' line-ups. That span is between single sites of a thin, relaxed slab, and isn't the mean's error. In 173 test designs the innermost atoms alone moved the mean by at most about 0.25 eV.", "bulk_HSE06_and_r2SCAN_edges_seconds_on_16_CPUs": 55, "structure_relaxed_by_PET_MAD": {"cell_angstrom": [[5.497, 5.778, 0.0], [-5.497, 5.778, 0.0], [0.0, 0.0, 30.077]], "elements": ["O", "O", "O", "O", "In", "In", "In", "In", "O", "O", "O", "O", "In", "In", "In", "In", "O", "O", "O", "O", "O", "O", "O", "O", "In", "In", "In", "In", "O", "O", "O", "O", "In", "In", "In", "In", "O", "O", "O", "O", "O", "O", "O", "O", "In", "In", "In", "In", "O", "O", "O", "O", "In", "In", "In", "In", "O", "O", "O", "O", "Mo", "Mo", "Mo", "Mo", "Mo", "Mo", "Mo", "Mo", "Mo", "Mo", "Mo", "Mo", "Mo", "Mo", "Mo", "Mo", "Mo", "Mo", "Mo", "Mo", "Mo", "Mo", "Mo", "Mo", "Mo", "Mo", "Mo", "Mo", "Mo", "Mo", "Mo", "Mo", "Mo", "Mo", "Mo", "Mo"], "positions_angstrom": [[1.928, 4.714, 5.5], [-3.57, 4.714, 5.5], [0.818, 1.825, 5.5], [0.818, 7.603, 5.5], [-2.872, 6.669, 5.866], [2.625, 6.669, 5.866], [0.12, 3.78, 5.866], [0.12, 9.558, 5.866], [4.381, 5.388, 6.536], [-1.116, 5.388, 6.536], [-1.636, 8.277, 6.536], [-1.636, 2.499, 6.536], [2.764, 4.092, 7.462], [-2.733, 4.092, 7.462], [-0.019, 1.202, 7.462], [-0.019, 6.981, 7.462], [-3.573, 6.176, 7.88], [1.924, 6.176, 7.88], [0.821, 3.287, 7.88], [0.821, 9.066, 7.88], [-0.824, 7.212, 9.427], [-0.824, 1.434, 9.427], [3.571, 4.324, 9.427], [-1.926, 4.324, 9.427], [0.0, 3.504, 9.801], [0.0, 9.282, 9.801], [-2.75, 6.393, 9.801], [2.747, 6.393, 9.801], [1.629, 2.204, 10.639], [1.629, 7.982, 10.639], [1.12, 5.093, 10.639], [-4.378, 5.093, 10.639], [-0.011, 0.895, 11.467], [0.0, 6.689, 11.453], [2.758, 3.796, 11.467], [-2.754, 3.788, 11.446], [-0.815, 8.739, 11.816], [-0.831, 2.947, 11.77], [-1.911, 5.819, 11.782], [3.554, 5.847, 11.816], [1.928, 4.053, 13.579], [-3.551, 4.051, 13.543], [0.836, 1.176, 13.548], [0.787, 6.925, 13.518], [-2.752, 6.105, 13.662], [2.698, 6.133, 13.728], [0.004, 3.286, 13.637], [0.033, 8.995, 13.732], [4.333, 4.822, 14.432], [-1.162, 4.819, 14.495], [-1.622, 7.675, 14.446], [-1.56, 1.96, 14.364], [2.999, 3.492, 15.545], [-2.606, 3.392, 15.516], [-0.241, 0.633, 15.5], [-0.163, 6.408, 15.54], [2.203, 6.327, 16.118], [-3.045, 5.857, 16.724], [0.304, 3.558, 16.751], [0.536, 8.711, 16.048], [-0.972, 13.96, 17.902], [-2.317, 11.408, 17.831], [1.932, 14.66, 18.008], [-2.852, 15.885, 18.101], [-4.091, 13.359, 17.737], [0.116, 16.632, 18.082], [0.797, 11.988, 17.986], [-5.888, 15.31, 17.837], [-1.765, 18.534, 17.932], [0.443, 14.293, 20.167], [-0.765, 11.743, 20.122], [-1.963, 9.2, 20.104], [-1.353, 16.253, 20.14], [-2.594, 13.636, 20.095], [-3.791, 11.146, 20.086], [-3.176, 18.194, 20.176], [-4.43, 15.568, 20.11], [-5.623, 13.089, 20.09], [-1.059, 14.0, 22.354], [-2.28, 11.432, 22.354], [1.995, 14.642, 22.354], [-2.891, 15.926, 22.354], [-4.113, 13.358, 22.354], [0.163, 16.568, 22.354], [0.774, 12.074, 22.354], [-5.945, 15.284, 22.354], [-1.67, 18.494, 22.354], [0.468, 14.321, 24.577], [-0.753, 11.753, 24.577], [-1.975, 9.185, 24.577], [-1.364, 16.247, 24.577], [-2.586, 13.679, 24.577], [-3.807, 11.111, 24.577], [-3.196, 18.173, 24.577], [-4.418, 15.605, 24.577], [-5.64, 13.037, 24.577]]}, "structure_relaxed_by_DFT": {"cell_angstrom": [[5.497, 5.778, 0.0], [-5.497, 5.778, 0.0], [0.0, 0.0, 30.077]], "elements": ["O", "O", "O", "O", "In", "In", "In", "In", "O", "O", "O", "O", "In", "In", "In", "In", "O", "O", "O", "O", "O", "O", "O", "O", "In", "In", "In", "In", "O", "O", "O", "O", "In", "In", "In", "In", "O", "O", "O", "O", "O", "O", "O", "O", "In", "In", "In", "In", "O", "O", "O", "O", "In", "In", "In", "In", "O", "O", "O", "O", "Mo", "Mo", "Mo", "Mo", "Mo", "Mo", "Mo", "Mo", "Mo", "Mo", "Mo", "Mo", "Mo", "Mo", "Mo", "Mo", "Mo", "Mo", "Mo", "Mo", "Mo", "Mo", "Mo", "Mo", "Mo", "Mo", "Mo", "Mo", "Mo", "Mo", "Mo", "Mo", "Mo", "Mo", "Mo", "Mo"], "positions_angstrom": [[1.928, 4.714, 5.5], [-3.57, 4.714, 5.5], [0.818, 1.825, 5.5], [0.818, 7.603, 5.5], [-2.872, 6.669, 5.866], [2.625, 6.669, 5.866], [0.12, 3.78, 5.866], [0.12, 9.558, 5.866], [4.381, 5.388, 6.536], [-1.116, 5.388, 6.536], [-1.636, 8.277, 6.536], [-1.636, 2.499, 6.536], [2.764, 4.092, 7.462], [-2.733, 4.092, 7.462], [-0.019, 1.202, 7.462], [-0.019, 6.981, 7.462], [-3.573, 6.176, 7.88], [1.924, 6.176, 7.88], [0.821, 3.287, 7.88], [0.821, 9.066, 7.88], [-0.824, 7.212, 9.427], [-0.824, 1.434, 9.427], [3.571, 4.324, 9.427], [-1.926, 4.324, 9.427], [0.0, 3.504, 9.801], [0.0, 9.282, 9.801], [-2.75, 6.393, 9.801], [2.747, 6.393, 9.801], [1.629, 2.204, 10.639], [1.629, 7.982, 10.639], [1.12, 5.093, 10.639], [-4.378, 5.093, 10.639], [-0.008, 0.898, 11.479], [0.0, 6.69, 11.467], [2.755, 3.796, 11.484], [-2.757, 3.792, 11.466], [-0.814, 8.745, 11.808], [-0.828, 2.964, 11.763], [-1.919, 5.836, 11.779], [3.553, 5.854, 11.801], [1.926, 4.067, 13.575], [-3.565, 4.068, 13.544], [0.843, 1.193, 13.52], [0.796, 6.934, 13.511], [-2.747, 6.122, 13.676], [2.707, 6.134, 13.724], [0.004, 3.29, 13.644], [0.024, 9.002, 13.739], [4.345, 4.845, 14.419], [-1.169, 4.826, 14.478], [-1.615, 7.69, 14.458], [-1.57, 1.971, 14.36], [3.01, 3.518, 15.54], [-2.622, 3.405, 15.488], [-0.227, 0.654, 15.472], [-0.139, 6.413, 15.511], [2.22, 6.308, 16.13], [-3.061, 5.804, 16.627], [0.333, 3.613, 16.662], [0.514, 8.699, 16.053], [-0.893, 14.021, 17.873], [-2.276, 11.436, 17.858], [1.907, 14.674, 17.974], [-2.856, 15.856, 18.059], [-4.079, 13.373, 17.767], [0.136, 16.681, 18.026], [0.822, 11.988, 17.938], [-5.932, 15.276, 17.863], [-1.838, 18.481, 17.88], [0.449, 14.306, 20.136], [-0.759, 11.744, 20.107], [-1.956, 9.198, 20.096], [-1.35, 16.264, 20.104], [-2.588, 13.63, 20.082], [-3.788, 11.136, 20.072], [-3.182, 18.199, 20.127], [-4.422, 15.592, 20.086], [-5.622, 13.1, 20.086], [-1.052, 14.006, 22.315], [-2.273, 11.437, 22.315], [2.002, 14.648, 22.315], [-2.884, 15.932, 22.315], [-4.106, 13.364, 22.315], [0.17, 16.574, 22.315], [0.781, 12.079, 22.315], [-5.938, 15.29, 22.315], [-1.663, 18.5, 22.315], [0.475, 14.326, 24.538], [-0.746, 11.758, 24.538], [-1.968, 9.19, 24.538], [-1.357, 16.253, 24.538], [-2.579, 13.684, 24.538], [-3.8, 11.116, 24.538], [-3.19, 18.179, 24.538], [-4.411, 15.61, 24.538], [-5.633, 13.042, 24.538]]}, "notes_on_the_results": {"known_limit": "The size of a negative barrier is unsure. Such a value says only that this method finds no barrier, with r²SCAN+rVV10's Fermi level above even HSE06's bulk conduction edge. Electrons can then enter the ceramic and bend its bands over 1 to 3 nm, so the value depends on the depth at which it's read, which here is the middle of a thin slab. On TiO₂ and titanates, and less so on NaTaO₃ and WO₃, a negative value may come more from the line-up than from bending, as it depends on which atoms place the edge. Which atoms place the edge correctly wasn't established.", "warnings": ["This interface has reacted: the film has pulled 2 O out of place, breaking each one's shortest bond to the ceramic. So these works are not those of an intact interface.", "The ceramic's top, from which the height is taken, is at its highest O, and 0.89 Å above the bare face's. Of the atoms in its outer 1 Å, 4 of 4 O have risen by 0.28 to 0.89 Å and 2 of 4 In have risen by 0.10 to 0.13 Å. The rest have kept their heights within 0.1 Å."]}, "run_times": ["search of a film's placings with PET-MAD (96 atoms): 117 s on 16 vCPUs (AMD EPYC).", "r²SCAN+rVV10 relaxation of a slab, 6 runs (36 to 96 atoms): 29 to 595 s each on 16 vCPUs (AMD EPYC, Intel Xeon).", "r²SCAN+rVV10 levels of a slab (96 atoms): 41 s on 16 vCPUs (AMD EPYC)."]}